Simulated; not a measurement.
{"material": "amorphous Si₉₁Al₉ oxide", "family": "silicate, aluminate and oxynitride glasses", "design": {"Al": 9, "Mg": 0, "Sr": 0, "La": 0, "Y": 0, "Sc": 0, "Ta": 0, "Ti": 0, "nitrogen": 0}, "nominal_atomic_percent": {"Si": 30.8, "Al": 3.05, "O": 66.16}, "method": "A learned potential (a NEP fitted to r²SCAN) cooled 16 melts of about 399 atoms from 4110 K at 7 K/ps in LAMMPS. Anions were kept from pairing in the melts, and any percentage of N in the name is of the anions. The densities and neighbours are the potential's, at 300 K, over the 16 that stayed amorphous. The mean coordination counts the anions around a cation, which lie within 2.4 Å of Al and 2.1 Å of Si. The neighbours are counted in the same way. The rest are means over small cells, which the potential quenched faster. r²SCAN in the DFT code relaxed the atoms without spin, in a cell whose volume the potential had set, and HSE06 was run on the result. A gap lies between a cell's highest filled and lowest empty levels at Γ, so tail and defect states count. The formation energy is from the elements' crystals and O₂ and N₂ molecules, with no correction. The quench is many orders of magnitude faster than any real melt's, and the glass has no hydrogen or pores, so a deposited film may be denser or lighter. This composition may crystallise or unmix when it is really melted.", "check_against_measurements": {"summary": "This method's density was compared with 56 measurements on bulk silicate, aluminate and oxynitride glasses, of which 23 were new after the potential's last refit. It was 4% low on average and 11% low at worst, in the only glass with Ta, and a change between two glasses was off by 3.7% (root mean square). Only one glass had Ti, and every one with nitrogen also had Mg, Sr, Sc, Y or La. The number density is the same quantity over the known mean mass, so it has the same errors. No deposited film was compared, and nor was any gap, formation energy or coordination number.", "properties": {"density": {"bar": "met", "least_change_taken_as_resolved": "8%"}, "number density": {"bar": "met", "least_change_taken_as_resolved": "8%"}}}, "density_g_per_cm3": {"mean": 2.207, "standard_error": 0.008}, "atoms_per_nm3": {"mean": 66.257, "standard_error": 0.241}, "mean_coordination": {"mean": 3.999, "standard_error": 0.003}, "formation_energy_ev_per_atom": {"mean": -2.932, "standard_error": 0.005}, "r2scan_gap_ev": {"mean": 5.206, "standard_error": 0.179}, "hse06_gap_ev": {"mean": 6.321, "standard_error": 0.179}, "each_glass_density_g_per_cm3": [2.223, 2.186, 2.219, 2.222, 2.27, 2.182, 2.172, 2.211, 2.208, 2.263, 2.226, 2.152, 2.164, 2.21, 2.2, 2.197], "neighbours": {"Al": {"O": {"number": 3.985, "distance_angstrom": 1.784}}, "Si": {"O": {"number": 4.0, "distance_angstrom": 1.625}}}, "small_cells": {"asked": 6, "relaxed": 6, "with_hse06": 6, "whose_relaxation_ended_early": 0, "with_crystalline_order": 0}, "run_times": ["a learned potential's quench at 7 K/ps in LAMMPS, 4 melts to a run, 4 runs (399 atoms): 4,664 to 4,753 s each on 4 vCPUs (AMD EPYC).", "a learned potential's quench of 6 small cells in LAMMPS (80 atoms): 244 s on 4 vCPUs (AMD EPYC).", "r²SCAN relaxation, 6 runs (80 to 82 atoms): 20 to 65 s each on 16 vCPUs (AMD EPYC, Intel Xeon).", "r²SCAN single point, 6 runs (80 to 82 atoms): 7 to 20 s each on 16 vCPUs (AMD EPYC, Intel Xeon).", "HSE06 single point, 6 runs (80 to 82 atoms): 13 to 41 s each on 16 vCPUs (AMD EPYC, Intel Xeon)."]}